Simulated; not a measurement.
{"formula": "ZnAl2Te3Se", "space_group": "P1", "property": "quasiparticle band gap", "method": {"name": "G₀W₀ from r²SCAN, without phonons or spin–orbit coupling, but for the values that name the coupling", "program": "dft", "known_error": "In our tests on 16 semiconductors with heavy atoms, none an oxide, G₀W₀ from r²SCAN missed the measured band gap by 0.2 eV on average without spin–orbit coupling, and by 0.13 with it."}, "notes": ["For the gap with spin–orbit coupling, each band edge is moved as the coupling moves it in r²SCAN.", "The DFT code gives the quasiparticle levels, and our own scripts extrapolate them in plane waves and k-points and interpolate them onto a denser mesh of k-points.", "Coordinates of k are in the reciprocal axes of the conventional cell."], "structure": {"cell": {"a": 5.896, "b": 5.9, "c": 7.099, "alpha": 114.45, "beta": 113.51, "gamma": 90.85}, "sites": [["Zn", "1a", 0, 0, 0], ["Al", "1a", 0.247, 0.719, 0.4838], ["Al", "1a", 0.4812, 0.4803, 0.0031], ["Te", "1a", 0.0933, 0.5858, 0.7297], ["Te", "1a", 0.6203, 0.1213, 0.7288], ["Te", "1a", 0.8624, 0.8787, 0.2656], ["Se", "1a", 0.3747, 0.3641, 0.2517]], "relaxed_in": "r²SCAN+rVV10", "starting_structure": "a calculated one from the Open Quantum Materials Database"}, "values": {"band_gap_eV": 2.85, "gap_type": "indirect", "valence_top_at": "Γ", "conduction_bottom_at": "zone-boundary point k = (0.5, 0.5, −0.5)", "least_direct_gap_eV": 3.01, "least_direct_gap_at": "Γ", "numerical_error_eV": 0.06, "quasiparticle_weight_at_valence_top": 0.78, "quasiparticle_weight_at_conduction_bottom": 0.79, "gap_between_the_same_states_in_r²SCAN_eV": 2.08, "gap_between_the_same_states_with_bare_exchange_eV": 7.9, "band_gap_with_spin_orbit_eV": 2.65, "least_direct_gap_with_spin_orbit_eV": 2.81}, "ground_state": {"method": "r²SCAN+rVV10", "program": "dft", "energy_above_hull_meV_per_atom": 13, "band_gap_eV": 2.05, "band_gap_with_spin_orbit_eV": 1.86, "magnetic_order": "none"}, "notes_on_the_results": {"notes": ["G₀W₀ starts from r²SCAN without rVV10, whose gap on this structure is 2.08 eV.", "On 27 k-points, with the screening and the empty bands cut off at 100 eV, G₀W₀'s gap is an unconverged 2.83 eV. Extrapolating the mesh, from 16 and 27 points, changes that by +0.03 eV. Extrapolating the basis, by runs with harder PAW files and cutoffs of up to 260 eV on a coarser mesh, and by a remainder that is fitted to higher cutoffs in small cells, changes it by −0.01 eV. The numerical error is about ±0.06 eV, mostly from the basis."]}, "run_times": {"this_property": ["G₀W₀@r²SCAN quasiparticle energies with their ground state, 4 runs (7 atoms): from 12 s (4 k-points, 498 bands, 100 eV screening cutoff) to 70 s (16 k-points, 498 bands, 100 eV screening cutoff) on 4 vCPUs (Intel Xeon), summing to 2.4 min.", "G₀W₀@r²SCAN quasiparticle energies with their ground state, 2 runs (7 atoms): 42 s (3×3×3 k-mesh, 498 bands, 100 eV screening cutoff) and 48 s (4 k-points, 1,969 bands, 260 eV screening cutoff) on 16 vCPUs (Intel Xeon).", "r²SCAN+rVV10 single point with band energies, 2 runs (7 atoms, 4×4×4 k-mesh): 18 s (bands at 17 k-points) and 66 s (bands at 1 k-point) on 4 vCPUs (Intel Xeon).", "r²SCAN single point (7 atoms, 4×4×4 k-mesh): 17 s on 4 vCPUs (AMD EPYC).", "r²SCAN single point (7 atoms, 240 k-points): 16 s on 16 vCPUs (AMD EPYC).", "r²SCAN single point with band energies (7 atoms, 4×4×4 k-mesh, bands at 196 k-points): 27 s on 16 vCPUs (AMD EPYC).", "r²SCAN single point with band energies (7 atoms, 4×4×4 k-mesh, bands at 44 k-points): 28 s on 4 vCPUs (AMD EPYC).", "r²SCAN+SOC single point with band energies (7 atoms, 4×4×4 k-mesh, with a search for the band edges over many further k-points): 12 s on 16 vCPUs (Intel Xeon).", "r²SCAN single point with band energies (7 atoms, 4×4×4 k-mesh, bands at 1 k-point): 18 s on 4 vCPUs (Intel Xeon).", "Together these used 58 vCPU-minutes."]}}